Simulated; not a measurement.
{"formula": "SnSi2S6", "space_group": "C2/c", "property": "Bader charges", "method": {"name": "r²SCAN, with Bader's analysis of the density", "program": "our DFT code", "known_error": "In our tests on over 100 crystals, our DFT code's and VASP's mean charges of an element differed by 0.01 e in the median, and by about 0.3 e at most, in perchlorates, where our DFT code's match a calculation with all the electrons."}, "notes": ["Sites are numbered by element in the order of the structure's list, and are given only where an element's atoms differ by 0.05 e or more.", "A Bader charge is not an oxidation state: in a salt it's usually smaller, and in an alloy it also counts how the atoms share the space.", "Our own script averages the atoms' charges, and gives any maximum of the density on a bond between two like atoms of a non-metal or metalloid to those atoms.", "The values leave out spin–orbit coupling.", "The remaining notes are on the crystal's structure and ground state.", "The gap in r²SCAN is typically 20 to 30% too narrow, by our tests."], "values": {"mean_charges_e": {"Sn": 1.61, "Si": 2.68, "S": -1.16}, "charges_of_unlike_sites_e": {"S1": -1.09, "S2": -1.05, "S3": -1.35}, "mean_basin_volumes_Å3": {"Sn": 18.2, "Si": 5.9, "S": 31.0}}, "structure": {"cell": {"a": 12.803, "b": 12.849, "c": 5.873, "beta": 116.48}, "sites": [["Sn", "4e", 0, 0.2083, 0.25], ["Si", "8f", 0.2139, 0.4216, 0.3216], ["S", "8f", 0.1083, 0.0889, 0.6005], ["S", "8f", 0.1281, 0.2883, 0.1004], ["S", "8f", 0.1582, 0.4342, 0.6126]], "relaxed_in": "r²SCAN", "starting_structure": "a calculated one from the Alexandria database"}, "ground_state": {"method": "r²SCAN", "program": "our DFT code", "energy_above_hull_meV_per_atom": 71, "magnetic_order": "none"}, "run_times": {"this_property": ["Our DFT code, r²SCAN single point with Bader charges (18 atoms, 90 k-points): 11 s on 16 vCPUs (AMD EPYC)."]}}